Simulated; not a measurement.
{"material": "amorphous SiO₂/largely crystalline HfO₂ with an oxide layer of 50% Dy and 50% V", "family": "dipole layers between amorphous silica and largely crystalline hafnia", "design": {"dopant": "Dy", "codopant": "V", "share": 50}, "added_cations_1e14_per_cm2": {"Dy": 3.63, "V": 3.63}, "method": "Learned potentials made this structure. NEP89 quenched the two films, and PET-MAD relaxed them, and then, with every mass set to 25 u, melted the middle of the stack at 5000 K, held it at 3200 K for 4.5 ps, cooled it to 1400 K in 9 ps and then to 100 K, and relaxed it. r²SCAN in our DFT code at 500 eV (PAW, Γ point, dipole correction) then relaxed it for up to 12 steps, towards 0.12 eV/Å. Atoms tagged 0 stayed where the potentials put them, and those tagged 2 moved as one body. The undoped stacks' and crystalline oxides' values were calculated beforehand in our DFT code, with the same PAW files. A threshold shift is the vacuum step of a blank, which is the same stack with a layer of HfO₂, less this stack's. The learned potential is poor for open 4f shells, so it melted Y in place of Dy, and only the DFT relaxation tells the two apart. There Dy is trivalent, with its 4f electrons held in the core, so their levels are left out of the gap.", "check_against_measurements": "This method missed its check: for six elements, differences between mean shifts were 0.32 V off, where 0.25 was allowed and predicting no change gives 0.44. That supports a large change's direction, and not its size. The other quantities are unchecked. Measured with Dy alone, in other stacks: about −0.25 V from a 1 nm cap, of which an unknown share reached the interface (Van Elshocht et al., Journal of Vacuum Science and Technology B 27, 209, 2009). No measured shift was compared for V.", "limits": "There is no silicon channel, gate metal or fixed charge, and the layer was put at the interface by hand. The potentials have no explicit long-range electrostatics. PET-MAD's energies favour large dipoles more than r²SCAN's do, so it probably exaggerates differences between layers. The slab's free faces can set its gap. The melt's height is fixed by an assumed volume for each oxide, which the added thickness mostly repeats.", "note": "This is one small glass. Its step scatters from glass to glass by 0.6 to 1.2 V, depending on the layer, so only the mean of many is a prediction. A state's shares are as our DFT code divides it among the atoms, and another division would give other shares.", "caution": "Some of these results are doubtful; see the notes after them.", "zero_of_the_shifts": "The blank only adds HfO₂ to HfO₂, which should shift nothing, yet its vacuum step lies 0.26 ± 0.05 V from that of the stack with no layer, for an unknown cause. So the zero of these shifts is unsure by about that much, and those from the blank were mostly more negative than the measured ones.", "threshold_shift_of_all_cells_V": {"mean": -0.297, "standard_error": 0.083, "cells": 126, "mean_from_the_stack_with_no_layer": -0.037}, "r2SCAN": {"vacuum_step_hafnia_less_silica_eV": -1.319, "slab_gap_eV": 1.993, "highest_filled_state_shares": {"Si": 0.0, "O": 0.95, "Hf": 0.05, "V": 0.0, "Dy": 0.0}, "lowest_empty_state_shares": {"Si": 0.0, "O": 0.23, "Hf": 0.02, "V": 0.74, "Dy": 0.01}, "threshold_shift_V": -0.773, "largest_force_left_eV_per_angstrom": 0.171, "dopants": {"Dy": {"effective_coordination_number": 5.5, "oxygen_bond_angstrom": 2.281, "share_of_its_oxygens_on_Si": 0.33, "share_of_its_oxygens_on_Hf": 0.71}, "V": {"effective_coordination_number": 4.1, "oxygen_bond_angstrom": 1.741, "share_of_its_oxygens_on_Si": 0.33, "share_of_its_oxygens_on_Hf": 0.56}}, "Si_O_Si_bridges": 41, "oxygens_on_one_Si": 14, "O_O_bonds": 0}, "structure_from_the_learned_potentials": {"cell_angstrom": [10.5, 10.5, 30.0], "elements": "Si O Si Si Si O O O O Si O O Si O O O O O Si O O Si O O Si Si O Si O Si O O O O Si O O Si O Si O O O Si Si O Si Si Si O Si O O O Si O O O O O O O O Si O O O O O Si O O O Hf Hf Hf Hf Hf Hf O Hf O Hf O O O O O Hf Hf O O O O Hf O O O Hf O O O O O Hf O O O O Hf Hf Hf Hf O O O O O O O O Hf O Hf O O O Hf O O O O Hf O O O O Hf O Hf O O Hf O O O V O Dy O Dy O O O O O O Dy Dy V O V V O O O O O", "tags": "111101100011101111100011001001100010010001111001001111000110010000110111121221211111212122211222211112121211212212112211112112211122112222221222111111111111111111111111", "positions_angstrom": [[8.976, 9.215, 15.812], [8.898, 2.46, 15.171], [6.367, 7.495, 12.092], [2.294, 7.332, 9.761], [8.864, 7.868, 6.624], [10.405, 2.325, 12.399], [9.081, 8.267, 10.643], [5.533, 2.681, 6.961], [7.373, 4.471, 6.321], [2.384, 2.802, 9.177], [3.024, 9.827, 12.926], [9.276, 3.866, 10.567], [4.787, 4.888, 11.989], [10.433, 10.126, 8.852], [4.603, 10.116, 10.742], [9.178, 1.361, 10.112], [6.523, 7.807, 10.477], [3.406, 1.828, 9.982], [7.975, 7.5, 9.727], [9.747, 3.645, 5.672], [7.304, 3.575, 8.765], [9.928, 2.061, 6.053], [5.69, 6.078, 12.569], [7.234, 6.09, 18.666], [4.35, 5.27, 9.081], [6.373, 3.944, 7.472], [2.413, 8.595, 10.771], [0.784, 9.171, 7.84], [3.167, 4.187, 8.962], [1.85, 5.889, 12.252], [0.78, 5.007, 13.005], [6.188, 0.344, 5.943], [8.029, 0.079, 7.788], [1.421, 7.861, 8.526], [10.124, 2.513, 10.833], [2.064, 2.247, 7.714], [4.922, 0.519, 8.295], [5.966, 2.103, 12.221], [10.311, 8.581, 6.703], [8.949, 4.845, 6.454], [3.718, 6.763, 9.161], [1.569, 6.171, 10.658], [8.286, 10.093, 12.484], [8.532, 4.512, 9.321], [4.74, 0.944, 9.846], [1.906, 10.106, 7.157], [2.13, 1.106, 6.58], [9.149, 2.43, 19.359], [5.07, 1.144, 6.795], [5.334, 5.141, 7.813], [4.548, 9.946, 12.344], [5.422, 8.664, 12.737], [5.928, 1.788, 10.634], [7.996, 5.902, 9.886], [7.746, 10.481, 6.182], [3.649, 1.097, 5.997], [9.071, 6.394, 5.949], [5.141, 4.838, 10.424], [4.996, 3.391, 12.66], [9.815, 1.931, 7.682], [0.899, 1.515, 5.582], [5.106, 0.884, 12.992], [9.45, 4.824, 8.011], [9.256, 0.728, 8.62], [8.181, 7.773, 8.109], [7.981, 8.925, 5.742], [2.05, 7.318, 13.013], [7.348, 2.485, 12.907], [8.751, 1.072, 5.465], [1.903, 8.781, 12.312], [8.936, 8.015, 16.953], [1.04, 2.789, 10.05], [6.811, 8.6, 18.822], [7.061, 9.089, 24.106], [5.363, 7.246, 18.351], [8.811, 6.505, 23.007], [5.308, 1.253, 23.004], [3.636, 4.982, 20.229], [5.309, 6.502, 23.008], [5.943, 0.486, 18.348], [6.842, 5.037, 20.394], [5.007, 0.826, 16.058], [4.855, 2.233, 19.419], [4.569, 8.886, 17.11], [1.808, 10.384, 24.475], [8.47, 1.732, 18.09], [0.064, 5.096, 22.528], [1.865, 6.045, 20.815], [0.06, 9.092, 24.107], [1.809, 6.503, 23.011], [0.056, 10.346, 22.523], [1.844, 0.736, 20.953], [0.477, 0.171, 18.456], [3.558, 10.341, 22.52], [0.06, 3.839, 24.109], [7.061, 2.366, 22.716], [1.807, 2.69, 24.532], [3.118, 3.183, 19.429], [8.574, 7.549, 19.03], [5.334, 3.698, 20.702], [8.624, 6.305, 20.847], [8.811, 7.94, 24.534], [9.24, 8.329, 14.475], [5.309, 10.382, 24.477], [6.76, 10.008, 20.318], [0.061, 7.622, 22.716], [1.434, 8.73, 20.347], [7.438, 4.822, 15.773], [8.808, 10.382, 24.481], [3.321, 9.611, 20.574], [8.811, 1.254, 23.006], [3.56, 9.089, 24.105], [0.127, 10.294, 20.45], [1.809, 7.943, 24.535], [5.542, 1.096, 20.895], [10.367, 10.155, 15.884], [7.062, 10.339, 22.521], [3.559, 7.615, 22.719], [10.312, 6.555, 18.822], [5.228, 9.043, 20.872], [0.088, 3.123, 18.965], [5.574, 4.59, 16.741], [0.059, 2.374, 22.714], [0.185, 3.443, 14.062], [0.175, 4.717, 15.842], [7.061, 7.616, 22.717], [8.807, 5.132, 24.478], [7.0, 1.425, 16.784], [6.064, 3.0, 17.98], [0.38, 9.254, 12.459], [5.31, 2.69, 24.531], [3.556, 5.089, 22.525], [1.721, 7.208, 18.933], [5.298, 6.296, 20.887], [7.057, 5.09, 22.523], [3.559, 2.366, 22.717], [5.308, 5.131, 24.481], [3.558, 3.838, 24.108], [8.811, 2.69, 24.534], [1.807, 1.255, 23.003], [8.792, 4.594, 13.733], [5.31, 7.941, 24.531], [7.06, 3.838, 24.106], [1.809, 5.133, 24.488], [3.247, 5.085, 12.332], [2.274, 5.409, 18.388], [9.106, 8.76, 12.436], [2.594, 0.423, 16.597], [10.384, 4.938, 20.315], [3.601, 0.35, 18.995], [3.884, 2.268, 14.752], [7.772, 10.265, 15.958], [9.152, 1.308, 20.605], [3.604, 7.854, 19.279], [4.886, 5.241, 18.64], [6.178, 2.822, 15.309], [8.832, 9.173, 20.264], [9.107, 6.164, 15.351], [1.665, 3.741, 17.171], [1.137, 10.071, 17.029], [3.791, 3.835, 16.215], [4.314, 10.444, 17.372], [7.749, 3.432, 14.459], [5.443, 6.557, 16.541], [7.834, 7.43, 12.739], [1.509, 8.454, 17.284], [1.753, 2.634, 14.949], [8.383, 3.697, 20.053]]}, "structure_after_r2SCAN": {"cell_angstrom": [10.5, 10.5, 30.0], "elements": "Si O Si Si Si O O O O Si O O Si O O O O O Si O O Si O O Si Si O Si O Si O O O O Si O O Si O Si O O O Si Si O Si Si Si O Si O O O Si O O O O O O O O Si O O O O O Si O O O Hf Hf Hf Hf Hf Hf O Hf O Hf O O O O O Hf Hf O O O O Hf O O O Hf O O O O O Hf O O O O Hf Hf Hf Hf O O O O O O O O Hf O Hf O O O Hf O O O O Hf O O O O Hf O Hf O O Hf O O O V O Dy O Dy O O O O O O Dy Dy V O V V O O O O O", "tags": "111101100011101111100011001001100010010001111001001111000110010000110111121221211111212122211222211112121211212212112211112112211122112222221222111111111111111111111111", "positions_angstrom": [[9.357, 9.46, 15.491], [8.855, 2.649, 14.933], [6.562, 7.538, 12.156], [2.318, 7.345, 9.738], [8.864, 7.868, 6.624], [10.413, 2.296, 12.367], [9.216, 8.215, 10.583], [5.533, 2.681, 6.961], [7.373, 4.471, 6.321], [2.384, 2.802, 9.177], [3.144, 9.823, 12.895], [9.294, 3.871, 10.551], [4.888, 5.037, 11.98], [10.433, 10.126, 8.852], [4.706, 10.107, 10.723], [9.166, 1.367, 10.101], [6.656, 7.865, 10.543], [3.348, 1.768, 9.985], [8.038, 7.487, 9.72], [9.747, 3.645, 5.672], [7.304, 3.575, 8.765], [9.928, 2.061, 6.053], [5.997, 6.043, 12.571], [7.565, 6.272, 18.212], [4.35, 5.27, 9.081], [6.373, 3.944, 7.472], [2.538, 8.592, 10.743], [0.784, 9.171, 7.84], [3.167, 4.187, 8.962], [1.915, 6.021, 12.224], [1.088, 4.875, 12.902], [6.188, 0.344, 5.943], [8.029, 0.079, 7.788], [1.421, 7.861, 8.526], [10.127, 2.512, 10.81], [2.064, 2.247, 7.714], [4.922, 0.519, 8.295], [5.915, 2.248, 12.073], [10.311, 8.581, 6.703], [8.949, 4.845, 6.454], [3.718, 6.763, 9.161], [1.584, 6.203, 10.636], [8.327, 10.171, 12.264], [8.534, 4.507, 9.317], [4.716, 0.941, 9.826], [1.906, 10.106, 7.157], [2.13, 1.106, 6.58], [9.46, 2.614, 18.974], [5.07, 1.144, 6.795], [5.334, 5.141, 7.813], [4.677, 9.961, 12.324], [5.564, 8.694, 12.767], [5.87, 1.884, 10.508], [7.994, 5.896, 9.885], [7.746, 10.481, 6.182], [3.649, 1.097, 5.997], [9.071, 6.394, 5.949], [5.18, 4.92, 10.412], [4.854, 3.47, 12.534], [9.815, 1.931, 7.682], [0.899, 1.515, 5.582], [5.199, 0.962, 12.881], [9.45, 4.824, 8.011], [9.256, 0.728, 8.62], [8.181, 7.773, 8.109], [7.981, 8.925, 5.742], [1.727, 7.471, 12.967], [7.327, 2.78, 12.573], [8.751, 1.072, 5.465], [1.939, 8.917, 12.221], [9.303, 8.231, 16.578], [1.036, 2.805, 10.034], [7.143, 8.758, 18.411], [7.391, 9.267, 23.662], [5.685, 7.41, 17.945], [9.141, 6.683, 22.563], [5.638, 1.431, 22.56], [3.939, 5.166, 19.827], [5.638, 6.68, 22.564], [6.353, 0.651, 17.966], [7.154, 5.22, 19.941], [5.456, 1.001, 15.67], [5.168, 2.433, 19.006], [5.009, 9.052, 16.686], [2.137, 10.562, 24.031], [8.806, 1.921, 17.696], [0.394, 5.274, 22.084], [2.18, 6.255, 20.4], [0.39, 9.27, 23.663], [2.138, 6.681, 22.567], [0.386, 10.523, 22.078], [2.193, 0.928, 20.514], [0.958, 0.465, 18.036], [3.887, 10.518, 22.076], [0.39, 4.017, 23.664], [7.39, 2.544, 22.272], [2.137, 2.868, 24.088], [3.424, 3.372, 19.048], [8.908, 7.73, 18.61], [5.666, 3.864, 20.286], [8.944, 6.486, 20.404], [9.141, 8.118, 24.09], [9.635, 8.584, 14.15], [5.638, 10.56, 24.033], [7.103, 10.182, 19.885], [0.39, 7.8, 22.272], [1.771, 8.929, 19.916], [7.573, 5.102, 15.325], [9.137, 10.56, 24.037], [3.678, 9.794, 20.14], [9.14, 1.432, 22.562], [3.89, 9.267, 23.661], [0.486, 10.495, 20.004], [2.139, 8.121, 24.091], [5.836, 1.251, 20.453], [10.738, 10.404, 15.533], [7.391, 10.517, 22.077], [3.888, 7.793, 22.275], [10.658, 6.744, 18.402], [5.575, 9.211, 20.437], [0.407, 3.301, 18.619], [5.712, 4.751, 16.332], [0.389, 2.551, 22.27], [0.262, 3.452, 13.975], [0.242, 4.866, 15.58], [7.39, 7.794, 22.273], [9.136, 5.309, 24.034], [7.387, 1.694, 16.32], [6.365, 3.166, 17.538], [0.496, 9.624, 12.156], [5.639, 2.868, 24.087], [3.886, 5.266, 22.081], [2.05, 7.419, 18.505], [5.621, 6.478, 20.449], [7.387, 5.268, 22.079], [3.888, 2.544, 22.273], [5.637, 5.309, 24.037], [3.888, 4.016, 23.664], [9.141, 2.868, 24.09], [2.136, 1.433, 22.559], [8.993, 4.737, 13.37], [5.64, 8.119, 24.087], [7.39, 4.015, 23.662], [2.139, 5.31, 24.043], [3.478, 5.648, 12.361], [2.625, 5.616, 18.016], [9.289, 8.937, 12.267], [3.077, 0.595, 16.111], [10.704, 5.148, 19.898], [3.956, 0.521, 18.542], [3.94, 2.271, 14.608], [8.123, 10.463, 15.601], [9.47, 1.487, 20.199], [3.941, 8.033, 18.86], [5.237, 5.391, 18.262], [6.248, 3.14, 14.906], [9.2, 9.375, 19.797], [9.285, 6.393, 14.894], [1.846, 3.937, 16.89], [1.578, 10.33, 16.608], [3.916, 3.932, 15.949], [4.825, 10.61, 17.008], [7.814, 3.724, 14.092], [5.584, 6.702, 16.132], [8.036, 7.526, 12.803], [1.887, 8.704, 16.878], [1.788, 2.663, 14.915], [8.69, 3.883, 19.637]]}, "notes_on_the_results": {"known_limit": "Where our DFT code holds a lanthanide's 4f shell in the core, it uses pslibrary's PAW files with an added f projector. That projector was set by agreement with VASP, so a repeat in VASP isn't wholly independent. "}, "run_times": ["melt and quench of 2 cells with the learned potential PET-MAD, 64 runs (168 atoms): 2,543 to 5,725 s each on 4 vCPUs (AMD EPYC, Intel Xeon).", "r²SCAN relaxation in our DFT code, 128 runs (168 atoms): 115 to 1,198 s each on 16 vCPUs (AMD EPYC, Intel Xeon).", "HSE06 single point in our DFT code, 4 runs (168 atoms): 693 to 1,513 s each on 16 vCPUs (AMD EPYC, Intel Xeon)."]}